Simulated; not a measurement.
{"material": "amorphous SiO₂/largely crystalline HfO₂ with an oxide layer of 50% Ge and 50% Nb", "family": "dipole layers between amorphous silica and largely crystalline hafnia", "design": {"dopant": "Nb", "codopant": "Ge", "share": 50}, "added_cations_1e14_per_cm2": {"Ge": 3.63, "Nb": 3.63}, "method": "Learned potentials made this structure. NEP89 quenched the two films, and PET-MAD relaxed them, and then, with every mass set to 25 u, melted the middle of the stack at 5000 K, held it at 3200 K for 4.5 ps, cooled it to 1400 K in 9 ps and then to 100 K, and relaxed it. r²SCAN at 500 eV (PAW, Γ point, dipole correction) then relaxed it for up to 12 steps, towards 0.12 eV/Å. Atoms tagged 0 stayed where the potentials put them, and those tagged 2 moved as one body. The undoped stacks' and crystalline oxides' values were calculated beforehand in the DFT code, with the same PAW files. A threshold shift is the vacuum step of a blank, which is the same stack with a layer of HfO₂, less this stack's.", "check_against_measurements": "This method missed its check: for six elements, differences between mean shifts were 0.32 V off, where 0.25 was allowed and predicting no change gives 0.44. That supports a large change's direction, and not its size. The other quantities are unchecked. No measured shift was compared for Ge. No measured shift was compared for Nb.", "limits": "There is no silicon channel, gate metal or fixed charge, and the layer was put at the interface by hand. The potentials have no explicit long-range electrostatics. PET-MAD's energies favour large dipoles more than r²SCAN's do, so it probably exaggerates differences between layers. The slab's free faces can set its gap. The melt's height is fixed by an assumed volume for each oxide, which the added thickness mostly repeats.", "note": "This is one small glass. Its step scatters from glass to glass by 0.6 to 1.2 V, depending on the layer, so only the mean of many is a prediction. A state's shares are as the DFT code divides it among the atoms, and another division would give other shares.", "zero_of_the_shifts": "The blank only adds HfO₂ to HfO₂, which should shift nothing, yet its vacuum step lies 0.26 ± 0.05 V from that of the stack with no layer, for an unknown cause. So the zero of these shifts is unsure by about that much, and those from the blank were mostly more negative than the measured ones. This layer's mean shift is negative from the blank and positive from the stack with no layer, so the calculation doesn't show which way it moves a threshold.", "threshold_shift_of_all_cells_V": {"mean": -0.135, "standard_error": 0.064, "cells": 125, "mean_from_the_stack_with_no_layer": 0.124}, "r2SCAN": {"vacuum_step_hafnia_less_silica_eV": -1.387, "slab_gap_eV": 3.492, "highest_filled_state_shares": {"O": 0.95, "Si": 0.0, "Hf": 0.04, "Ge": 0.0, "Nb": 0.0}, "lowest_empty_state_shares": {"O": 0.36, "Si": 0.0, "Hf": 0.07, "Ge": 0.01, "Nb": 0.56}, "threshold_shift_V": -0.288, "largest_force_left_eV_per_angstrom": 0.097, "dopants": {"Ge": {"effective_coordination_number": 4.06, "oxygen_bond_angstrom": 1.762, "share_of_its_oxygens_on_Si": 0.5, "share_of_its_oxygens_on_Hf": 0.44}, "Nb": {"effective_coordination_number": 4.49, "oxygen_bond_angstrom": 1.917, "share_of_its_oxygens_on_Si": 0.21, "share_of_its_oxygens_on_Hf": 0.68}}, "Si_O_Si_bridges": 42, "oxygens_on_one_Si": 12, "O_O_bonds": 0}, "structure_from_the_learned_potentials": {"cell_angstrom": [10.5, 10.5, 30.0], "elements": "O O O Si O O O Si Si Si O O O O Si O O O O O O O O O O Si Si O O O Si Si O Si O O Si O O O Si Si Si O Si O O Si O O O O O O O O Si O Si O O Si Si O Si O Si Si O Si O O O Hf O O Hf O O Hf O O O Hf O O Hf Hf Hf O O Hf Hf O O O Hf Hf O O O O O O O Hf O Hf Hf Hf O O O O O O O Hf O O Hf O O Hf O Hf O O O Hf Hf O Hf O O O O O O O O Hf Hf O Ge O Ge O Ge O O O O O Nb O O O Nb O O O Nb O Nb O O Ge O O", "tags": "10011101101011011000001010011010111000100000101001110010001011000011011122122111111212222111221121222212211112121222111122112111111121211222212111111111111111111111111111", "positions_angstrom": [[6.69, 9.69, 12.858], [8.244, 7.063, 5.37], [1.873, 1.411, 7.189], [2.444, 4.821, 11.262], [8.501, 5.929, 15.829], [2.286, 6.156, 10.362], [1.326, 9.439, 7.458], [7.096, 7.477, 10.391], [9.379, 2.408, 9.709], [7.905, 9.722, 8.666], [7.4, 2.859, 12.239], [9.821, 8.393, 6.648], [7.537, 6.174, 9.47], [1.227, 3.779, 11.128], [4.308, 3.884, 6.579], [2.23, 1.321, 11.639], [5.977, 3.22, 9.974], [9.495, 9.501, 8.995], [7.973, 9.884, 5.455], [5.726, 4.216, 5.855], [7.394, 2.097, 5.722], [3.8, 10.243, 7.684], [4.088, 3.179, 15.756], [7.485, 3.846, 7.772], [5.64, 7.221, 11.116], [7.238, 3.66, 6.159], [0.405, 1.994, 6.939], [10.268, 1.739, 10.864], [2.516, 5.219, 12.817], [1.698, 5.361, 7.925], [9.497, 5.142, 14.767], [2.68, 9.256, 8.306], [3.734, 4.022, 10.747], [2.5, 10.217, 11.435], [7.983, 1.623, 10.015], [7.784, 0.582, 7.785], [1.443, 4.853, 6.395], [3.001, 4.612, 5.884], [8.144, 7.661, 11.619], [8.394, 4.509, 5.38], [8.338, 4.94, 8.63], [3.43, 1.327, 7.579], [1.965, 6.646, 8.864], [0.536, 7.417, 8.921], [5.356, 0.114, 12.584], [4.382, 4.26, 8.182], [9.118, 4.03, 9.728], [0.031, 8.687, 8.051], [7.431, 8.528, 7.627], [2.483, 9.708, 9.885], [3.944, 9.893, 12.151], [7.295, 0.118, 18.503], [0.649, 3.451, 6.302], [0.347, 5.81, 5.591], [5.731, 1.03, 11.31], [4.195, 2.248, 6.492], [9.213, 5.822, 5.906], [9.158, 5.789, 7.533], [6.766, 2.188, 10.918], [9.852, 1.128, 6.058], [0.467, 5.716, 14.564], [0.954, 2.318, 11.759], [8.248, 0.815, 6.231], [3.086, 7.684, 8.246], [8.273, 8.459, 6.212], [10.147, 2.132, 8.334], [0.416, 9.266, 13.562], [4.451, 3.328, 9.499], [3.798, 1.894, 9.051], [7.81, 8.482, 12.99], [1.213, 9.506, 12.168], [7.028, 9.078, 9.881], [9.22, 1.04, 22.354], [5.297, 9.876, 23.055], [7.504, 5.268, 19.766], [4.023, 2.734, 24.252], [5.496, 6.197, 22.742], [0.373, 0.103, 20.423], [7.247, 7.011, 21.706], [2.374, 4.286, 20.452], [5.008, 6.169, 20.651], [3.019, 6.071, 15.783], [0.868, 1.499, 18.319], [2.916, 7.759, 23.999], [9.598, 7.916, 21.995], [1.128, 4.41, 22.559], [5.39, 2.663, 22.712], [7.85, 0.997, 23.89], [0.459, 6.406, 22.542], [2.685, 9.376, 20.691], [1.327, 8.171, 14.356], [6.28, 0.6, 20.154], [2.676, 4.412, 23.862], [3.477, 9.714, 24.447], [9.096, 3.848, 22.076], [9.586, 3.623, 15.479], [0.058, 2.608, 22.819], [1.084, 0.136, 16.68], [6.096, 8.145, 23.544], [6.945, 5.984, 24.24], [3.883, 4.317, 22.216], [6.411, 4.382, 22.335], [6.006, 3.982, 17.842], [8.81, 9.518, 23.852], [1.222, 8.354, 23.089], [9.13, 4.156, 20.011], [0.835, 2.014, 15.936], [9.304, 0.53, 19.119], [5.713, 4.446, 19.828], [8.071, 7.618, 23.414], [5.605, 9.493, 20.993], [9.219, 2.666, 24.372], [3.547, 0.407, 16.165], [1.545, 2.742, 24.424], [1.647, 6.168, 24.303], [1.2, 0.751, 22.884], [8.522, 2.174, 19.948], [8.425, 7.388, 20.187], [6.856, 7.368, 13.816], [3.728, 4.56, 18.96], [10.308, 9.847, 22.291], [3.95, 7.787, 22.341], [4.494, 0.486, 19.002], [2.239, 0.568, 19.864], [6.234, 0.054, 24.63], [7.586, 3.309, 16.718], [8.626, 9.464, 20.309], [0.628, 3.883, 19.463], [6.84, 3.707, 14.951], [3.528, 7.644, 20.384], [4.14, 4.77, 16.893], [9.165, 4.226, 17.902], [7.982, 4.31, 23.737], [2.306, 2.351, 20.779], [6.514, 0.935, 22.325], [2.068, 6.325, 20.901], [5.61, 6.224, 16.469], [6.744, 2.749, 24.22], [9.375, 6.043, 23.75], [3.9, 0.937, 22.376], [4.101, 6.025, 24.261], [7.768, 0.075, 16.447], [2.776, 1.133, 24.023], [5.58, 2.565, 20.549], [5.47, 6.76, 12.818], [1.81, 4.245, 17.131], [10.112, 1.823, 14.627], [0.546, 0.045, 14.583], [4.727, 1.583, 15.493], [2.266, 9.818, 18.029], [8.695, 5.014, 13.358], [9.818, 10.012, 17.292], [6.262, 1.542, 16.379], [8.563, 1.09, 14.786], [7.223, 7.242, 16.449], [5.826, 9.309, 16.67], [8.023, 8.746, 15.652], [3.958, 7.266, 13.492], [2.268, 6.504, 14.207], [8.776, 1.793, 17.3], [5.069, 1.072, 13.865], [0.39, 2.524, 13.257], [4.307, 9.678, 17.656], [5.71, 5.028, 12.802], [0.356, 3.301, 17.455], [9.873, 6.024, 20.561], [9.337, 8.921, 13.389], [7.14, 4.186, 13.325], [7.756, 7.461, 18.192], [4.124, 8.016, 18.465]]}, "structure_after_r2SCAN": {"cell_angstrom": [10.5, 10.5, 30.0], "elements": "O O O Si O O O Si Si Si O O O O Si O O O O O O O O O O Si Si O O O Si Si O Si O O Si O O O Si Si Si O Si O O Si O O O O O O O O Si O Si O O Si Si O Si O Si Si O Si O O O Hf O O Hf O O Hf O O O Hf O O Hf Hf Hf O O Hf Hf O O O Hf Hf O O O O O O O Hf O Hf Hf Hf O O O O O O O Hf O O Hf O O Hf O Hf O O O Hf Hf O Hf O O O O O O O O Hf Hf O Ge O Ge O Ge O O O O O Nb O O O Nb O O O Nb O Nb O O Ge O O", "tags": "10011101101011011000001010011010111000100000101001110010001011000011011122122111111212222111221121222212211112121222111122112111111121211222212111111111111111111111111111", "positions_angstrom": [[6.926, 9.598, 12.836], [8.244, 7.063, 5.37], [1.873, 1.411, 7.189], [2.579, 4.826, 11.265], [8.777, 5.614, 15.948], [2.319, 6.13, 10.347], [1.326, 9.439, 7.458], [7.188, 7.456, 10.423], [9.456, 2.425, 9.737], [7.905, 9.722, 8.666], [7.52, 2.878, 12.183], [9.821, 8.393, 6.648], [7.546, 6.159, 9.468], [1.398, 3.742, 11.2], [4.308, 3.884, 6.579], [2.365, 1.224, 11.624], [6.04, 3.124, 9.923], [9.495, 9.501, 8.995], [7.973, 9.884, 5.455], [5.726, 4.216, 5.855], [7.394, 2.097, 5.722], [3.8, 10.243, 7.684], [4.492, 2.909, 15.886], [7.485, 3.846, 7.772], [5.815, 7.148, 11.27], [7.238, 3.66, 6.159], [0.405, 1.994, 6.939], [10.394, 1.779, 10.867], [2.749, 5.259, 12.802], [1.698, 5.361, 7.925], [9.802, 4.933, 14.849], [2.68, 9.256, 8.306], [3.877, 4.045, 10.751], [2.682, 10.129, 11.449], [8.093, 1.591, 10.027], [7.784, 0.582, 7.785], [1.443, 4.853, 6.395], [3.001, 4.612, 5.884], [8.349, 7.639, 11.551], [8.394, 4.509, 5.38], [8.338, 4.94, 8.63], [3.43, 1.327, 7.579], [1.965, 6.646, 8.864], [0.536, 7.417, 8.921], [5.573, 0.005, 12.571], [4.382, 4.26, 8.182], [9.15, 4.04, 9.722], [0.031, 8.687, 8.051], [7.431, 8.528, 7.627], [2.548, 9.669, 9.894], [4.148, 9.812, 12.117], [7.798, -0.2, 18.546], [0.649, 3.451, 6.302], [0.347, 5.81, 5.591], [5.894, 0.964, 11.321], [4.195, 2.248, 6.492], [9.213, 5.822, 5.906], [9.158, 5.789, 7.533], [6.864, 2.161, 10.908], [9.852, 1.128, 6.058], [0.762, 5.548, 14.677], [1.122, 2.257, 11.766], [8.248, 0.815, 6.231], [3.086, 7.684, 8.246], [8.273, 8.459, 6.212], [10.147, 2.132, 8.334], [0.69, 9.108, 13.62], [4.51, 3.306, 9.484], [3.798, 1.894, 9.051], [8.076, 8.408, 12.96], [1.475, 9.34, 12.224], [7.053, 9.045, 9.894], [9.758, 0.698, 22.425], [5.834, 9.535, 23.126], [7.989, 4.909, 19.864], [4.56, 2.392, 24.323], [6.033, 5.855, 22.813], [0.873, -0.265, 20.468], [7.777, 6.664, 21.783], [2.866, 3.937, 20.553], [5.528, 5.832, 20.714], [3.362, 5.794, 15.826], [1.377, 1.199, 18.358], [3.453, 7.418, 24.07], [10.128, 7.589, 22.051], [1.666, 4.068, 22.63], [5.927, 2.322, 22.783], [8.387, 0.655, 23.961], [0.996, 6.064, 22.613], [3.177, 9.024, 20.746], [1.578, 8.031, 14.474], [6.804, 0.235, 20.229], [3.213, 4.071, 23.932], [4.014, 9.373, 24.518], [9.64, 3.513, 22.152], [9.952, 3.393, 15.518], [0.595, 2.266, 22.89], [1.564, -0.11, 16.695], [6.633, 7.804, 23.615], [7.482, 5.643, 24.31], [4.42, 3.975, 22.287], [6.948, 4.041, 22.406], [6.474, 3.708, 17.885], [9.347, 9.176, 23.923], [1.759, 8.013, 23.16], [9.628, 3.836, 20.093], [1.25, 1.797, 15.99], [9.807, 0.209, 19.176], [6.198, 4.104, 19.87], [8.608, 7.277, 23.484], [6.113, 9.132, 21.055], [9.756, 2.325, 24.442], [4.01, 0.112, 16.218], [2.082, 2.401, 24.495], [2.184, 5.826, 24.374], [1.737, 0.409, 22.954], [9.059, 1.841, 20.027], [8.921, 7.07, 20.268], [7.19, 7.316, 13.857], [4.188, 4.255, 19.036], [10.845, 9.505, 22.361], [4.487, 7.445, 22.411], [5.004, 0.119, 19.064], [2.735, 0.207, 19.906], [6.771, -0.288, 24.701], [8.039, 3.055, 16.742], [9.072, 9.169, 20.397], [1.126, 3.546, 19.561], [7.182, 3.393, 14.994], [4.047, 7.3, 20.455], [4.542, 4.532, 16.966], [9.652, 3.944, 17.987], [8.52, 3.969, 23.808], [2.81, 1.99, 20.836], [7.05, 0.594, 22.396], [2.585, 5.986, 20.999], [5.968, 5.977, 16.547], [7.281, 2.408, 24.291], [9.912, 5.701, 23.82], [4.437, 0.596, 22.447], [4.638, 5.683, 24.332], [8.242, -0.19, 16.506], [3.313, 0.791, 24.094], [6.11, 2.219, 20.606], [5.731, 6.706, 12.981], [2.238, 4.017, 17.218], [10.489, 1.646, 14.703], [0.886, -0.099, 14.606], [5.147, 1.338, 15.555], [2.731, 9.516, 18.052], [8.983, 4.84, 13.444], [10.318, 9.768, 17.325], [6.683, 1.223, 16.421], [8.946, 0.889, 14.867], [7.571, 7.033, 16.592], [6.279, 8.892, 16.717], [8.539, 8.449, 15.816], [4.246, 7.227, 13.696], [2.552, 6.368, 14.321], [9.217, 1.534, 17.367], [5.315, 0.932, 13.876], [0.637, 2.391, 13.294], [4.758, 9.355, 17.694], [5.951, 4.979, 13.063], [0.82, 3.029, 17.547], [10.376, 5.699, 20.618], [9.604, 8.805, 13.395], [7.393, 4.072, 13.429], [8.129, 7.149, 18.329], [4.549, 7.699, 18.512]]}, "run_times": ["melt and quench of 2 cells with the learned potential PET-MAD, 64 runs (170 atoms): 2,487 to 5,472 s each on 4 vCPUs (AMD EPYC, Intel Xeon).", "r²SCAN relaxation, 128 runs (170 atoms): 121 to 1,749 s each on 16 vCPUs (AMD EPYC, Intel Xeon).", "HSE06 single point, 4 runs (170 atoms): 461 to 986 s each on 16 vCPUs (AMD EPYC, Intel Xeon)."]}